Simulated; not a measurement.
{"formula": "YFe4Zn", "space_group": "F-43m", "property": "orbital make-up of the electronic states", "method": {"name": "r²SCAN, with Löwdin's projections of the states", "program": "our DFT code", "known_error": "In our tests on 61 crystals, our DFT code and VASP agreed within 0.05 eV on a centre and 1 point on a share nine times in ten, but another choice of orbitals often changes a share by 10 to 60% of itself, and typically moves a centre by 0.1 eV, or by 0.3 for an early metal's d and 0.7 for a metal's p."}, "notes": ["Our DFT code projects the states on free atoms' orbitals, made orthogonal by Löwdin's method, and our own script averages over energy, so counts and shares are approximate.", "A shell's centre is the mean energy of the middle 80% of its filled states, over all its element's atoms, and its marks are the means around their 10% and 90% points. Its count includes its share of the bonds, so a formally empty shell has one too.", "In our tests against measurement (in arXiv:1505.05245 and arXiv:2007.11150), r²SCAN put the d states of Zn and Cd 1.6 to 3.2 eV too high.", "Energies are from the Fermi level, and states are counted down to −12 eV, or −17 for Y 4d and Zn 3d. A shell may have gaps between its marks, so its centre is a mean and needn't be a level. Weight in a distant band can pull a mark far out, and the centre too.", "Densities of states are of both spins, and are converged to about 5%, except beside narrow peaks and in dips. Those at the Fermi level are averaged over about 0.1 eV, so beside a steep edge they take in its tail.", "The rest of the states lies in shells that aren't named, such as most elements' outer s, or in no orbital, as between the atoms. Most metals' empty p shells aren't projected on, so their neighbours' counts and shares take in part of that weight.", "The d shell of Y is wide enough to take in part of the neighbours' states, so its weight in the filled states and at the Fermi level can be too high.", "The remaining notes are on the crystal's structure and ground state.", "r²SCAN puts the magnetic metals Cr, Fe and Co too low in energy beside many of their compounds, so one that has been made can seem unstable, most of all where that element is among its competing phases.", "r²SCAN can give a metal moments that are too large, or that the real one lacks, and can choose the wrong order."], "structure": {"cell": {"a": 7.095}, "sites": [["Y", "4a", 0, 0, 0], ["Fe", "16e", 0.6247, 0.6247, 0.6247], ["Zn", "4c", 0.25, 0.25, 0.25]], "relaxed_in": "r²SCAN", "starting_structure": "a calculated one from the Alexandria database"}, "values": {"filled_shells": {"Y 4d": {"electrons_per_atom": 2.7, "centre_eV": -2.36, "lower_mark_eV": -5.1, "upper_mark_eV": -0.5}, "Fe 3d": {"electrons_per_atom": 6.8, "centre_eV": -2.38, "lower_mark_eV": -4.1, "upper_mark_eV": -0.7}, "Zn 3d": {"electrons_per_atom": 9.9, "centre_eV": -7.2, "lower_mark_eV": -7.3, "upper_mark_eV": -7.2}}, "states_at_the_fermi_level_per_eV_per_atom": 0.52, "mean_states_per_eV_per_atom_in_ranges_from_the_fermi_level": {"−1.5 to 0 eV": 1.14, "−0.3 to 0 eV": 0.62, "0 to 0.3 eV": 0.77, "0 to 1.5 eV": 0.66}, "shares_at_the_fermi_level_percent": {"Fe 3d": 58, "Y 4d": 15, "the rest": 27}, "states_at_the_fermi_level_per_eV_per_atom_of_its_element": {"Y 4d": 0.46, "Fe 3d": 0.45, "Zn 3d": 0.01}}, "ground_state": {"method": "r²SCAN", "program": "our DFT code", "energy_above_hull_meV_per_atom": 184, "magnetic_order": "ferromagnetic"}, "notes_on_the_results": {"notes": ["Within 1.5 eV of the Fermi level the density of states, per eV and atom and averaged over about 0.1 eV, is highest (1.72) at −1.15 eV. It stays above half of that from −1.93 to −0.38 eV, which reaches beyond those 1.5 eV. Within 1.5 eV of the Fermi level it is lowest (0.50) at +0.65 eV."]}, "run_times": {"this_property": ["Our DFT code, r²SCAN single point with density of states (6 atoms, 9×9×9 k-mesh, 16×16×16 k-mesh for the density of states, spin-polarised): 83 s on 4 vCPUs (Intel Xeon)."]}}